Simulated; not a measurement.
{"stack_from_the_bottom_up": "Mo(110) | 1 atomic plane of Ru(0001) | Mo(110)", "subject": "The electrical resistance and the adhesion of a thin crystalline layer between two conductors, as at the floor of a via in a chip's wiring.", "series": ["Conductors on both sides of 1 atomic plane of Ru(0001) (what changes is the conductor, and with it the match of the lattices)", "Films of Ru(0001) between two crystals of Mo(110) (what changes is the film's thickness)"], "method": {"structure": "Plane-wave PAW r²SCAN in our DFT code, at 0 K, with a smooth cutoff centred on 450 eV and no spin–orbit coupling. The slab has 155 atoms and 97 Å², with vacuum beyond it and a dipole correction. Its crystals share one plane lattice, at which each bulk was relaxed along the normal. Each lead's outer planes keep that bulk's spacing, and the upper ones move as one block. The rest was relaxed with 10 k-points in the plane and 0.2 eV of Gaussian smearing, without spin.", "search": "The learned potentials PET-MAD-XS and PET-MAD proposed forms, in 360 relaxations and short anneals. Those varied each crystal's translation and twin, and the number of each lead's atoms at its face (by whole formula units), which come from or go to its bulk. 2 of 2 independent searches ended within 0.01 J/m² of PET-MAD's lowest. r²SCAN relaxed 3 forms, and the lowest that kept both leads' crystals whole is given. The faces, their terminations and orientation, and the repeat were chosen, and not searched. The interfaces were kept sharp, so mixing and reaction weren't tried.", "resistance": "Landauer transmission at zero bias between two semi-infinite perfect crystals, from plane-wave PAW DFT in our DFT code, in r²SCAN, PBEsol and LAK (the meta-GGA of Lebeda, Aschebrock and Kümmel), all on one structure. The junction's potential comes from a slab of 295 atoms, with about 15 Å or more of each crystal, k-points that span 38 Å or more, a Gaussian smearing of 0.1 eV and no search for lower electronic states. Each crystal's potential comes from a bulk run of its own. The plane waves fade out smoothly around 450 eV in r²SCAN, 360 eV in PBEsol and 570 eV in LAK. The conductance per area, G, is averaged over the electrons' energies at 300 K, with the atoms at rest, and is summed over 50 inequivalent k-points in r²SCAN, on a fixed mesh of 12×8. With G₁ and G₂ the perfect crystals' ballistic conductances, the specific resistance is 1/G − (1/G₁ + 1/G₂)/2, a formula that takes the arriving electrons' directions to be randomised. 1 fΩ m² is 10⁻¹⁵ Ω m².", "adhesion": "The work of adhesion parts two materials. A bare lead is left with a perfect, pure face, for which any atoms come from or go to its bulk, and a film stays on its other side. The stack has the same layers from both ends, so only its upper side was parted. Each half keeps the stack's plane lattice, and was shaken and relaxed by r²SCAN, with no search for reconstructions. The energies are single points with 18 k-points and 0.15 eV of smearing, extrapolated to none, each with a search for lower electronic states, which tries other magnetic orders in r²SCAN only. PBEsol and RPBE use r²SCAN's structures, scaled evenly to their own mean volume of the two leads."}, "checks_and_errors": {"resistance": "This method missed its lab check. On sharp joins of 27 pairs of elemental metals, the main method differed from the resistances measured in cold, mostly sputtered multilayers by a factor of 1.8 on average, with 16 too high, and several off by over threefold. A magnet counted by a quarter of the sum of its two spins' resistances. Without the 4 pairs that mix most in those samples the mean factor was 1.6. Where two pairs' measurements differ by over 75%, it ordered them rightly 83% of the time. Through a layer of h-BN it was many orders of magnitude under the one measurement, whose transferred sheet may not have been in clean contact. We found no usable measurement for a conducting liner, a residue or a compound's join. As a second code, SIESTA with TBtrans repeated 88 of our smaller junctions in PBEsol, on the same structures and by the same formula. Of those, 53 had a liner or residue, and 81 were drawn at random. It gave no result on 2 more. It hadn't finished 2 more. Our DFT code's whole resistance differed from SIESTA's by a median 1.9%, and by at most 17%.", "adhesion": "Works of adhesion missed our lab check, on 12 similar pairs, nearly all with Cu. Clean cells at 0 K differed from the measurements, most of which were made hot, by 99% of their size on average (10 too high).", "our_tests_of_these_stacks": "In 12 stacks, longer leads with refined k-points moved the resistance by under 4%, but by 9% through graphene. In eight, denser k-points moved the work by under 1%. Relaxing 4 Å more of each lead moved the work by up to 3%, and the resistance by up to 4% in six joins and by 5, 9 and 21% through three crystalline films. In 11 such stacks drawn at random, a search of twice the effort from another seed found a form over 0.01 J/m² lower once, by 0.08 J/m². The match matters more: Mo(001) | TiN(001) | Mo(001) had about three times the resistance and twice the adhesion with Mo[100] along TiN[110], atom for atom, as with their cube axes aligned, at 8:9 cells.", "limits": "The film has no vacancies or grain boundaries, and its atoms are at rest, so it lacks a real film's own resistivity, and its resistance needn't rise with its thickness. A real liner is often amorphous, off its formula or oxidised. A small repeat has no widely spaced misfit dislocations, and fixes the crystals' orientation and strain."}, "layers_in_r²SCAN": {"lower Mo": {"crystal": "bcc", "surface_cells": 14, "principal_strains_in_the_plane_percent": [-0.2, -0.9], "strain_along_the_normal_percent": 0.5}, "Ru": {"crystal": "hcp", "surface_cells": 15, "principal_strains_in_the_plane_percent": [1.8, 0.5], "height_from_its_lowest_atom_to_its_highest_A": 0.01, "mean_and_largest_distance_of_an_atom_from_its_crystal's_site_A": [0.61, 1.03], "least_angle_between_its_closest_rows_and_those_of_the_crystal_below_deg": 11}, "upper Mo": {"crystal": "bcc", "surface_cells": 14, "principal_strains_in_the_plane_percent": [-0.2, -0.9], "strain_along_the_normal_percent": 0.5, "least_angle_between_its_closest_rows_and_those_of_the_crystal_below_deg": 11}, "atoms_added_to_the_lower_and_the_upper_lead's_perfect_face": [0, 0]}, "resistance": {"by_method": {"r²SCAN": {"specific_resistance_fOhm_m2": 0.765, "conductance_per_fOhm_m2": 0.6179, "perfect_crystal's_ballistic_conductance_per_fOhm_m2": 1.17, "percent_of_channels_reflected": 47.2, "change_in_the_resistance_on_every_other_k_point_percent": -0.3}, "PBEsol": {"specific_resistance_fOhm_m2": 0.73, "conductance_per_fOhm_m2": 0.643, "perfect_crystal's_ballistic_conductance_per_fOhm_m2": 1.21, "percent_of_channels_reflected": 46.9, "change_in_the_resistance_on_every_other_k_point_percent": 0.1}, "LAK": {"specific_resistance_fOhm_m2": 0.819, "conductance_per_fOhm_m2": 0.5868, "perfect_crystal's_ballistic_conductance_per_fOhm_m2": 1.13, "percent_of_channels_reflected": 48.0, "change_in_the_resistance_on_every_other_k_point_percent": -0.6}}, "range_across_methods_as_percent_of_their_mean": 11.5, "what_it_adds_to_a_via_of_10_by_10_nm_in_r²SCAN_ohm": 7.65}, "adhesion": {"Ru | upper Mo": {"work_of_adhesion_J_m2": {"r²SCAN": 4.9, "PBEsol": 5.22, "RPBE": 4.16}, "work_functions_of_the_parted_faces_in_r²SCAN_eV": {"lower half": 4.79, "upper half": 4.56}}}, "with_copper_for_comparison": {"Cu(111) | 1 atomic plane of Ru(0001) | Cu(111)": {"specific_resistance_fOhm_m2": {"r²SCAN": 0.436, "PBEsol": 0.447, "LDA": 0.445}, "work_of_adhesion_J_m2": {"r²SCAN": 3.62, "PBEsol": 3.88, "RPBE": 2.86}, "notes": ["r²SCAN's resistance is with spin, and with moments of up to 0.2 μB at or near the film. Without spin the same structure has 0.455 fΩ m² (4% more). PBEsol and LDA lost those moments, which may be an artefact of r²SCAN, so the value without spin is the one to compare across methods."]}}, "bonds_and_charges_in_r²SCAN": {"lower Mo | Ru": {"spacing_of_the_two_first_layers_A": 2.19, "their_ranges_of_heights_A": [0.16, 0.01], "pairs_of_the_two_materials": {"Mo-Ru": {"shortest_A": 2.47, "within_3.48_A": {"per_nm2": 53.5, "mean_A": 2.84}}}, "atoms_at_the_interface": {"lower Mo": {"Mo": {"atoms": 14, "mean_bader_charge_e": 0.22}}, "Ru": {"Ru": {"atoms": 15, "mean_bader_charge_e": -0.44}}}}, "Ru | upper Mo": {"spacing_of_the_two_first_layers_A": 2.19, "their_ranges_of_heights_A": [0.01, 0.17], "pairs_of_the_two_materials": {"Ru-Mo": {"shortest_A": 2.47, "within_3.48_A": {"per_nm2": 53.5, "mean_A": 2.84}}}, "atoms_at_the_interface": {"Ru": {"Ru": {"atoms": 15, "mean_bader_charge_e": -0.44}}, "upper Mo": {"Mo": {"atoms": 14, "mean_bader_charge_e": 0.22}}}}, "the leads' deeper relaxed planes": {"lower Mo": {"Mo": {"atoms": 28, "mean_bader_charge_e": 0.02}}, "upper Mo": {"Mo": {"atoms": 28, "mean_bader_charge_e": 0.02}}}, "net_bader_charge_e_per_nm2": {"lower Mo": 3.4, "Ru": -6.7, "upper Mo": 3.4}}, "notes": ["The Ru is partly rebuilt, with its atoms 0.6 Å from its crystal's sites on average, and up to 1.0 Å."], "structure": {"about": "The relaxed slab. Its first 28 atoms and its next 28 are perfect crystal, which the lower and the upper lead continue.", "cell_A": [[8.1615, 0.0, 0.0], [1.4613, 11.9068, 0.0], [0.0, 0.0, 36.0]], "atoms_A": [["Mo", 6.038, 1.701, 8.739], ["Mo", 6.935, 4.252, 8.739], ["Mo", 7.831, 6.804, 8.739], ["Mo", 8.727, 9.355, 8.739], ["Mo", 0.0, 0.0, 8.739], ["Mo", 0.896, 2.551, 8.739], ["Mo", 1.792, 5.103, 8.739], ["Mo", 2.688, 7.654, 8.739], ["Mo", 3.584, 10.206, 8.739], ["Mo", 3.019, 0.85, 8.739], ["Mo", 3.915, 3.402, 8.739], ["Mo", 4.811, 5.953, 8.739], ["Mo", 5.708, 8.505, 8.739], ["Mo", 6.604, 11.056, 8.739], ["Mo", 7.548, 2.126, 6.5], ["Mo", 8.444, 4.678, 6.5], ["Mo", 1.179, 7.229, 6.5], ["Mo", 2.075, 9.781, 6.5], ["Mo", 1.51, 0.425, 6.5], ["Mo", 2.406, 2.977, 6.5], ["Mo", 3.302, 5.528, 6.5], ["Mo", 4.198, 8.08, 6.5], ["Mo", 5.094, 10.631, 6.5], ["Mo", 4.529, 1.276, 6.5], ["Mo", 5.425, 3.827, 6.5], ["Mo", 6.321, 6.379, 6.5], ["Mo", 7.217, 8.93, 6.5], ["Mo", 8.113, 11.482, 6.5], ["Mo", 3.915, 3.406, 26.553], ["Mo", 3.019, 0.854, 26.553], ["Mo", 3.584, 10.21, 26.553], ["Mo", 2.688, 7.658, 26.553], ["Mo", 1.792, 5.107, 26.553], ["Mo", 0.896, 2.555, 26.553], ["Mo", 0.0, 0.004, 26.553], ["Mo", 8.726, 9.359, 26.553], ["Mo", 7.83, 6.808, 26.553], ["Mo", 6.934, 4.256, 26.553], ["Mo", 6.038, 1.705, 26.553], ["Mo", 6.603, 11.06, 26.553], ["Mo", 5.707, 8.509, 26.553], ["Mo", 4.811, 5.957, 26.553], ["Mo", 5.425, 3.831, 28.793], ["Mo", 4.528, 1.28, 28.793], ["Mo", 5.094, 10.635, 28.793], ["Mo", 4.198, 8.083, 28.793], ["Mo", 3.302, 5.532, 28.793], ["Mo", 2.405, 2.981, 28.793], ["Mo", 1.509, 0.429, 28.793], ["Mo", 2.074, 9.784, 28.793], ["Mo", 1.178, 7.233, 28.793], ["Mo", 8.444, 4.681, 28.793], ["Mo", 7.548, 2.13, 28.793], ["Mo", 8.113, 11.485, 28.793], ["Mo", 7.217, 8.934, 28.793], ["Mo", 6.321, 6.382, 28.793], ["Mo", 1.517, 0.478, 15.52], ["Mo", 2.465, 2.954, 15.391], ["Mo", 3.31, 5.549, 15.556], ["Mo", 4.197, 8.062, 15.435], ["Mo", 5.058, 10.633, 15.444], ["Mo", 4.551, 1.249, 15.459], ["Mo", 5.483, 3.789, 15.416], ["Mo", 6.337, 6.335, 15.415], ["Mo", 7.14, 8.961, 15.492], ["Mo", 8.084, 11.445, 15.45], ["Mo", 7.534, 2.074, 15.411], ["Mo", 8.468, 4.643, 15.471], ["Mo", 1.181, 7.316, 15.432], ["Mo", 2.085, 9.86, 15.53], ["Mo", 3.014, 0.833, 13.208], ["Mo", 3.927, 3.403, 13.214], ["Mo", 4.811, 5.937, 13.225], ["Mo", 5.707, 8.5, 13.213], ["Mo", 6.596, 11.044, 13.207], ["Mo", 6.039, 1.681, 13.192], ["Mo", 6.957, 4.24, 13.204], ["Mo", 7.827, 6.807, 13.222], ["Mo", 8.72, 9.363, 13.225], ["Mo", 1.46, 11.894, 13.218], ["Mo", 0.908, 2.541, 13.206], ["Mo", 1.8, 5.111, 13.236], ["Mo", 2.69, 7.664, 13.227], ["Mo", 3.572, 10.215, 13.226], ["Mo", 4.528, 1.278, 10.98], ["Mo", 5.43, 3.831, 10.971], ["Mo", 6.323, 6.38, 10.978], ["Mo", 7.218, 8.927, 10.981], ["Mo", 8.115, 11.476, 10.974], ["Mo", 7.548, 2.123, 10.974], ["Mo", 8.451, 4.681, 10.988], ["Mo", 1.18, 7.231, 10.983], ["Mo", 2.075, 9.778, 10.982], ["Mo", 1.509, 0.425, 10.977], ["Mo", 2.406, 2.98, 10.979], ["Mo", 3.301, 5.53, 10.988], ["Mo", 4.196, 8.079, 10.985], ["Mo", 5.093, 10.628, 10.977], ["Ru", 5.317, 8.98, 17.643], ["Ru", 8.657, 9.303, 17.644], ["Ru", 2.825, 8.308, 17.648], ["Ru", 4.766, 6.406, 17.645], ["Ru", 7.199, 7.271, 17.65], ["Ru", 1.273, 6.225, 17.645], ["Ru", 4.37, 3.839, 17.647], ["Ru", 6.992, 4.632, 17.646], ["Ru", 2.038, 4.097, 17.646], ["Ru", 0.509, 2.336, 17.645], ["Ru", 3.128, 1.449, 17.646], ["Ru", 5.992, 1.935, 17.647], ["Ru", 9.347, 11.819, 17.645], ["Ru", 3.655, 10.925, 17.647], ["Ru", 6.488, 11.342, 17.647], ["Mo", 7.534, 2.079, 19.882], ["Mo", 8.084, 11.45, 19.842], ["Mo", 7.14, 8.966, 19.799], ["Mo", 6.335, 6.338, 19.88], ["Mo", 5.482, 3.792, 19.877], ["Mo", 4.55, 1.252, 19.834], ["Mo", 5.058, 10.636, 19.848], ["Mo", 4.197, 8.065, 19.857], ["Mo", 3.31, 5.553, 19.735], ["Mo", 2.464, 2.958, 19.901], ["Mo", 1.516, 0.481, 19.772], ["Mo", 2.084, 9.863, 19.761], ["Mo", 1.18, 7.319, 19.859], ["Mo", 8.468, 4.647, 19.821], ["Mo", 0.908, 2.545, 22.086], ["Mo", -0.002, -0.01, 22.074], ["Mo", 8.719, 9.366, 22.067], ["Mo", 7.827, 6.811, 22.07], ["Mo", 6.957, 4.244, 22.088], ["Mo", 6.038, 1.685, 22.101], ["Mo", 6.596, 11.047, 22.086], ["Mo", 5.707, 8.504, 22.079], ["Mo", 4.81, 5.94, 22.068], ["Mo", 3.927, 3.407, 22.078], ["Mo", 3.014, 0.836, 22.084], ["Mo", 3.572, 10.218, 22.066], ["Mo", 2.689, 7.668, 22.065], ["Mo", 1.8, 5.115, 22.057], ["Mo", 2.405, 2.983, 24.314], ["Mo", 1.509, 0.428, 24.315], ["Mo", 2.074, 9.782, 24.31], ["Mo", 1.18, 7.234, 24.31], ["Mo", 8.45, 4.685, 24.305], ["Mo", 7.548, 2.126, 24.319], ["Mo", 8.114, 11.479, 24.318], ["Mo", 7.217, 8.931, 24.311], ["Mo", 6.323, 6.384, 24.314], ["Mo", 5.43, 3.834, 24.321], ["Mo", 4.528, 1.281, 24.312], ["Mo", 5.093, 10.632, 24.316], ["Mo", 4.196, 8.082, 24.307], ["Mo", 3.301, 5.534, 24.304]]}, "run_times": ["r²SCAN relaxation of a bulk crystal, in our DFT code, 2 runs (1 to 2 atoms): 4 to 7 s each on 8 vCPUs (AMD EPYC).", "r²SCAN relaxation of the bulk crystals on their common plane lattice, in our DFT code (1 atoms): 39 s on 16 vCPUs (AMD EPYC).", "search for the stack's forms with the learned potentials PET-MAD-XS and PET-MAD, 2 runs (155 atoms): 662 to 718 s each on 16 vCPUs (AMD EPYC).", "r²SCAN relaxation of the stack, in our DFT code, 2 runs (155 atoms): 953 to 989 s each on 32 vCPUs (AMD EPYC).", "r²SCAN relaxation of the stack, in our DFT code (155 atoms): 62 s on one H100.", "r²SCAN single point, in our DFT code (155 atoms): 97 s on one H100.", "r²SCAN relaxation of one of the parted halves, in our DFT code, 2 runs (70 to 85 atoms): 167 to 1,319 s each on 16 vCPUs (Intel Xeon, Intel Xeon 6975P-C).", "r²SCAN single point, in our DFT code, in which at least one calculation stopped for want of memory: 1,338 s on 16 vCPUs (Intel Xeon).", "r²SCAN single point, in our DFT code (85 atoms): 1,498 s on 32 vCPUs (Intel Xeon).", "PBEsol relaxation of a bulk crystal, in our DFT code (1 atoms): 6 s on 8 vCPUs (AMD EPYC).", "PBEsol single point, in our DFT code, 2 runs (70 to 85 atoms): 767 to 1,371 s each on 16 vCPUs (Intel Xeon).", "RPBE relaxation of a bulk crystal, in our DFT code (1 atoms): 6 s on 8 vCPUs (AMD EPYC).", "RPBE single point, in our DFT code, in which at least one calculation stopped for want of memory: 991 s on 16 vCPUs (Intel Xeon).", "RPBE single point, in our DFT code (85 atoms): 1,192 s on 32 vCPUs (Intel Xeon).", "r²SCAN single point, in our DFT code (70 atoms): 2,777 s on 16 vCPUs (AMD EPYC 9755).", "RPBE single point, in our DFT code (70 atoms): 1,478 s on 16 vCPUs (Intel Xeon).", "PBEsol single point, in our DFT code (155 atoms): 46 s on one H100.", "RPBE single point, in our DFT code (155 atoms): 49 s on one H100.", "r²SCAN transmission in our DFT code (295 atoms): 173 s on one H100.", "PBEsol transmission in our DFT code (295 atoms): 136 s on one H100.", "LAK transmission in our DFT code (295 atoms): 226 s on one H100."]}